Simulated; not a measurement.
{"formula": "LuPS4", "space_group": "P2_1/c", "property": "surface energy and band edges", "of": {"face": "(1 1 0)", "termination": "S, with 2 S at 0.18 Å beneath it as cut"}, "method": {"name": "r²SCAN+rVV10 on a slab, with HSE06 for the band edges that are marked so", "program": "dft", "known_error": "In our tests on ten faces, ionisation energies were on average 0.4 eV off in HSE06 and 0.8 in r²SCAN, and up to 1.1 and 1.7 too low (MgO), and seven faces' affinities 0.3 and 0.4 eV off on average, and up to 0.9 and 1.2; the surface energy is untested."}, "notes": ["Layers, chains or molecules can stay where the learned potential left them, with forces under the limit, so the outer atoms' moves are unsure.", "The cut breaks 5.1 Lu–S (2.77 to 2.85 Å) bonds per nm², for the two new faces together.", "The slab is bare and stoichiometric. A learned potential (PET-OMat) chose its cut and starting positions, from which r²SCAN+rVV10 relaxed it, with its middle held. A reconstruction may have been missed.", "The remaining notes are on the crystal's structure and ground state.", "The gap in r²SCAN+rVV10 is typically 20 to 30% too narrow, by our tests."], "caution": "Some of these results are doubtful; see the notes after them.", "structure": {"cell": {"a": 8.128, "b": 6.43, "c": 12.464, "beta": 122.48}, "sites": [["Lu", "4e", 0.0608, 0.1761, 0.1662], ["P", "4e", 0.2009, 0.2272, 0.4661], ["S", "4e", 0.0871, 0.7332, 0.5894], ["S", "4e", 0.2346, 0.5439, 0.8917], ["S", "4e", 0.2547, 0.0522, 0.8696], ["S", "4e", 0.3738, 0.2458, 0.6556]], "relaxed_in": "r²SCAN+rVV10", "starting_structure": "a measured one from the Crystallography Open Database", "slab": {"atoms": 120, "thickness_A": 23.5, "surface_cell": {"a": 10.36, "b": 12.46, "gamma": 114.9}}}, "values": {"surface_energy_J_per_m2": 0.27, "ionisation_energy_eV": 6.66, "electron_affinity_eV": 4.25, "ionisation_energy_hse06_eV": 7.08, "electron_affinity_hse06_eV": 3.95, "gap_at_face_eV": 2.41, "tensile_surface_stress_averaged_over_directions_N_per_m": -0.2, "outer_atoms_move_out_from_slab_middle_A": {"S": -0.39}}, "ground_state": {"method": "r²SCAN+rVV10", "program": "dft", "energy_above_hull_meV_per_atom": 0, "magnetic_order": "none"}, "notes_on_the_results": {"notes": ["Relaxing moves S atoms by up to 1.3 Å, so the values are of a face that has rearranged, and may no longer end as it was cut.", "Another cut of this face, which the learned potential puts about as low or lower, wasn't calculated to the end or failed a check."]}, "run_times": {"this_property": ["The learned potential PET-OMat, first guess at the structure, which DFT may not use (24 atoms): 12 s on 4 vCPUs (AMD EPYC).", "The learned potential PET-OMat, screening and relaxations of candidate slabs, 4 runs: from 1.7 min (at most 128 atoms, 1 face) to 4.9 min (at most 128 atoms, 13 faces) on 16 vCPUs, summing to 12 min.", "r²SCAN+rVV10 relaxation in a fixed cell, 8 runs (cell with vacuum): from 35 s (48 atoms, 4 k-points, 5 steps) to 2.4 min (120 atoms, 4 k-points, 6 steps) on 16 vCPUs, summing to 10 min.", "r²SCAN+rVV10 single point, 10 runs (cell with vacuum): from 16 s (72 atoms, 6 k-points) to 88 s (120 atoms, 4 k-points) on 16 vCPUs, summing to 6.1 min.", "r²SCAN+rVV10 single point, 3 runs: from 15 s to 18 s (both of those: 24 atoms, 24 k-points) on 4 vCPUs (AMD EPYC), summing to 51 s.", "r²SCAN+rVV10 single point (24 atoms, 32 k-points): 11 s on 16 vCPUs (AMD EPYC).", "r²SCAN+rVV10 single point with band energies, 4 runs (cell with vacuum): from 47 s (72 atoms, 8 k-points, bands at 14 k-points) to 4.7 min (120 atoms, 4 k-points, bands at 14 k-points) on 16 vCPUs, summing to 11 min.", "r²SCAN+rVV10 single point with band energies, 2 runs (24 atoms, 18 k-points, bands at 1 k-point): 11 s each on 4 vCPUs (AMD EPYC).", "HSE06 single point with band energies (24 atoms, 18 k-points, bands at 1 k-point): 34 s on 16 vCPUs (AMD EPYC).", "HSE06 single point, 3 runs (cell with vacuum): from 55 s (48 atoms, 2 k-points) to 79 s (48 atoms, 4 k-points) on 16 vCPUs, summing to 3.4 min.", "Together these used 12 vCPU-hours.", "These runs were for 4 cuts of its faces together."]}}